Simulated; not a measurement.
{"formula": "MgNiAl3", "space_group": "P2_1/m", "property": "Bader charges", "method": {"name": "r²SCAN, with Bader's analysis of the density", "program": "our DFT code", "known_error": "In our tests on over 100 crystals, our DFT code's and VASP's mean charges of an element differed by 0.01 e in the median, and by about 0.3 e at most, in perchlorates, where our DFT code's match a calculation with all the electrons."}, "notes": ["Sites are numbered by element in the order of the structure's list, and are given only where an element's atoms differ by 0.05 e or more.", "A Bader charge is not an oxidation state: in a salt it's usually smaller, and in an alloy it also counts how the atoms share the space.", "Our own script averages the atoms' charges, and gives any maximum of the density on a bond between two like atoms of a non-metal or metalloid to those atoms.", "Electrons between the atoms, as in an electride, count as an atom's unless the density has a maximum there."], "values": {"mean_charges_e": {"Mg": 1.51, "Ni": -3.9, "Al": 0.8}, "charges_of_unlike_sites_e": {"Al1": 0.09, "Al2": 1.39, "Al3": 0.9}, "mean_basin_volumes_Å3": {"Mg": 7.4, "Ni": 30.5, "Al": 14.4}}, "structure": {"cell": {"a": 6.22, "b": 3.796, "c": 7.162, "beta": 106.49}, "sites": [["Mg", "2e", 0.1863, 0.25, 0.1694], ["Ni", "2e", 0.484, 0.25, 0.7481], ["Al", "2e", 0.0899, 0.25, 0.6465], ["Al", "2e", 0.6433, 0.25, 0.4747], ["Al", "2e", 0.6545, 0.25, 0.096]], "relaxed_in": "r²SCAN", "starting_structure": "a calculated one from the Alexandria database"}, "ground_state": {"method": "r²SCAN", "program": "our DFT code", "energy_above_hull_meV_per_atom": 38, "magnetic_order": "none"}, "run_times": {"this_property": ["Our DFT code, r²SCAN single point with Bader charges (10 atoms, 540 k-points): 18 s on 16 vCPUs (AMD EPYC)."]}}